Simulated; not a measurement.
{"material": "amorphous SiO₂/largely crystalline HfO₂ with an oxide layer of 75% P and 25% Po", "family": "dipole layers between amorphous silica and largely crystalline hafnia", "design": {"dopant": "P", "codopant": "Po", "share": 25}, "added_cations_1e14_per_cm2": {"P": 5.44, "Po": 1.81}, "method": "Learned potentials made this structure. NEP89 quenched the two films, and PET-MAD relaxed them, and then, with every mass set to 25 u, melted the middle of the stack at 5000 K, held it at 3200 K for 4.5 ps, cooled it to 1400 K in 9 ps and then to 100 K, and relaxed it. r²SCAN at 500 eV (PAW, Γ point, dipole correction) then relaxed it for up to 12 steps, towards 0.12 eV/Å. Atoms tagged 0 stayed where the potentials put them, and those tagged 2 moved as one body. The undoped stacks' and crystalline oxides' values were calculated beforehand in the DFT code, with the same PAW files. A threshold shift is the vacuum step of a blank, which is the same stack with a layer of HfO₂, less this stack's. In trials with P alone, no chain of bonds joined the silica to the hafnia in 3 of 16 cells. The shift of such a cell is that of two separate faces with the oxide between them, and not of a bonded gate stack.", "check_against_measurements": "This method missed its check: for six elements, differences between mean shifts were 0.32 V off, where 0.25 was allowed and predicting no change gives 0.44. That supports a large change's direction, and not its size. The other quantities are unchecked. No measured shift was compared for P. No measured shift was compared for Po.", "limits": "There is no silicon channel, gate metal or fixed charge, and the layer was put at the interface by hand. The potentials have no explicit long-range electrostatics. PET-MAD's energies favour large dipoles more than r²SCAN's do, so it probably exaggerates differences between layers. The slab's free faces can set its gap. The melt's height is fixed by an assumed volume for each oxide, which the added thickness mostly repeats.", "note": "This is one small glass. Its step scatters from glass to glass by 0.6 to 1.2 V, depending on the layer, so only the mean of many is a prediction. A state's shares are as the DFT code divides it among the atoms, and another division would give other shares.", "zero_of_the_shifts": "The blank only adds HfO₂ to HfO₂, which should shift nothing, yet its vacuum step lies 0.26 ± 0.05 V from that of the stack with no layer, for an unknown cause. So the zero of these shifts is unsure by about that much, and those from the blank were mostly more negative than the measured ones.", "threshold_shift_of_all_cells_V": {"mean": -1.216, "standard_error": 0.086, "cells": 121, "mean_from_the_stack_with_no_layer": -0.967}, "r2SCAN": {"vacuum_step_hafnia_less_silica_eV": -0.653, "slab_gap_eV": 2.423, "highest_filled_state_shares": {"O": 0.96, "Si": 0.0, "Hf": 0.04, "P": 0.0, "Po": 0.0}, "lowest_empty_state_shares": {"O": 0.45, "Si": 0.01, "Hf": 0.03, "P": 0.02, "Po": 0.5}, "threshold_shift_V": -0.775, "largest_force_left_eV_per_angstrom": 0.098, "dopants": {"P": {"effective_coordination_number": 3.93, "oxygen_bond_angstrom": 1.539, "share_of_its_oxygens_on_Si": 0.0, "share_of_its_oxygens_on_Hf": 0.83}, "Po": {"effective_coordination_number": 3.64, "oxygen_bond_angstrom": 2.085, "share_of_its_oxygens_on_Si": 0.0, "share_of_its_oxygens_on_Hf": 0.29}}, "Si_O_Si_bridges": 46, "oxygens_on_one_Si": 4, "O_O_bonds": 0}, "structure_from_the_learned_potentials": {"cell_angstrom": [10.5, 10.5, 30.0], "elements": "O Si Si Si O O O Si O O O Si Si O Si O Si Si Si O Si O O Si O O O Si Si O O O O O Si O O Si O O Si O O O O Si O O Si O O O O Si O Si O O O Si Si O O Si O O O O O O O O O O O O O O O Hf O O O Hf O O O Hf O O Hf O Hf O O O O Hf O O O Hf O O Hf O O Hf Hf Hf O O O Hf O Hf O O O O O Hf Hf Hf Hf O O O Hf Hf O O Hf O O O Hf Hf Hf O Hf O O O O O O P O O O O O P O P O O O Po O P Po O P P O O O O O", "tags": "001111000001101110010001101001100011101001111100110101001111100011011110122121111112121212212111211222211221211221212212121221111222122211212221111111111111111111111111111", "positions_angstrom": [[3.377, 3.662, 5.816], [4.443, 4.417, 6.8], [7.123, 6.54, 8.976], [3.101, 1.43, 13.256], [7.553, 6.957, 12.12], [1.39, 6.503, 11.718], [4.053, 10.207, 8.264], [3.452, 9.07, 7.261], [10.32, 10.194, 5.629], [0.429, 7.787, 6.912], [9.6, 4.135, 7.127], [3.36, 9.057, 12.068], [4.634, 10.481, 9.743], [0.727, 4.237, 5.172], [5.698, 2.913, 12.127], [3.6, 1.112, 10.218], [0.796, 7.895, 11.182], [1.226, 7.245, 8.261], [0.24, 4.218, 8.246], [4.429, 2.26, 12.854], [5.361, 7.169, 6.744], [0.87, 9.965, 8.084], [9.397, 2.346, 5.138], [8.281, 8.13, 11.201], [0.835, 1.264, 9.872], [4.699, 8.564, 6.357], [7.019, 2.435, 15.124], [9.644, 3.925, 5.54], [10.428, 0.563, 8.759], [1.813, 9.11, 11.546], [9.05, 10.354, 9.273], [4.219, 6.012, 6.677], [7.773, 5.666, 7.771], [6.551, 6.678, 5.752], [2.184, 1.805, 10.57], [5.202, 3.285, 10.619], [10.153, 3.682, 9.665], [0.819, 9.331, 6.584], [6.945, 1.965, 12.452], [2.749, 7.837, 8.099], [1.814, 3.294, 6.018], [8.184, 7.557, 9.677], [1.949, 1.56, 12.136], [3.475, 10.251, 13.245], [6.228, 4.472, 12.67], [2.904, 6.06, 12.186], [6.019, 4.172, 6.407], [0.948, 5.666, 8.357], [7.761, 0.395, 10.145], [6.211, 0.372, 9.617], [9.992, 1.498, 7.506], [9.809, 8.183, 11.817], [1.41, 1.772, 5.608], [3.915, 4.078, 9.972], [2.364, 9.515, 6.133], [7.235, 5.285, 6.262], [3.591, 7.539, 12.616], [2.48, 3.352, 10.241], [0.576, 7.842, 9.605], [9.155, 3.135, 10.862], [7.149, 5.428, 11.629], [4.112, 3.984, 8.324], [5.928, 7.349, 8.272], [10.37, 1.303, 5.924], [6.455, 5.666, 10.171], [9.652, 2.475, 12.251], [1.483, 3.366, 7.616], [7.73, 9.669, 11.298], [4.436, 9.309, 10.869], [8.438, 4.532, 11.311], [3.698, 5.467, 10.85], [8.346, 4.826, 5.145], [6.706, 6.334, 16.444], [3.536, 5.357, 23.044], [0.034, 0.106, 23.041], [8.829, 6.696, 21.212], [7.034, 7.884, 22.854], [1.663, 1.281, 21.18], [9.161, 4.274, 17.12], [3.402, 7.72, 20.68], [5.262, 6.82, 21.212], [2.667, 2.908, 17.035], [7.391, 7.627, 18.588], [0.035, 3.883, 24.43], [2.024, 9.012, 20.075], [8.783, 2.589, 24.801], [9.188, 4.123, 20.788], [1.785, 1.219, 23.324], [9.418, 6.474, 18.639], [5.284, 7.841, 24.809], [3.536, 3.881, 24.426], [7.162, 8.503, 15.134], [5.286, 1.218, 23.324], [0.9, 9.034, 14.919], [1.802, 6.546, 21.212], [6.426, 3.938, 17.098], [3.533, 2.63, 22.84], [8.509, 1.801, 13.784], [4.683, 1.355, 16.738], [1.789, 5.029, 24.86], [3.535, 0.103, 23.038], [8.785, 6.475, 23.341], [1.784, 2.589, 24.794], [4.557, 4.018, 15.136], [0.075, 2.53, 20.764], [8.785, 10.286, 24.858], [0.036, 5.359, 23.048], [6.658, 1.906, 17.083], [0.034, 9.138, 24.436], [8.484, 0.488, 19.164], [1.094, 4.028, 20.121], [5.285, 2.588, 24.796], [0.027, 2.634, 22.843], [7.584, 5.273, 17.996], [5.285, 5.028, 24.859], [0.215, 5.749, 20.264], [0.026, 7.885, 22.855], [8.782, 7.842, 24.816], [8.94, 10.395, 14.171], [7.034, 2.632, 22.841], [10.477, 1.123, 19.188], [8.784, 1.222, 23.326], [6.358, 4.546, 15.055], [5.287, 6.47, 23.337], [7.036, 3.881, 24.429], [6.918, 5.127, 19.854], [4.656, 9.407, 20.255], [9.401, 9.053, 19.105], [7.079, 7.434, 20.726], [3.535, 9.137, 24.433], [7.037, 5.357, 23.046], [1.786, 10.284, 24.855], [7.418, 3.325, 20.79], [5.284, 10.284, 24.856], [1.782, 7.842, 24.808], [8.787, 5.03, 24.862], [2.607, 4.066, 15.206], [1.83, 0.302, 19.489], [7.035, 9.136, 24.435], [8.682, 1.536, 21.1], [1.785, 6.471, 23.338], [7.036, 0.104, 23.041], [3.533, 7.882, 22.852], [7.519, 2.503, 18.998], [1.31, 6.144, 18.55], [5.861, 6.471, 14.27], [9.254, 8.142, 16.799], [9.646, 4.13, 15.636], [8.227, 0.699, 17.252], [9.691, 2.647, 15.209], [4.858, 8.098, 15.984], [2.536, 2.061, 14.597], [6.198, 0.357, 18.773], [5.799, 10.404, 20.186], [8.187, 1.98, 10.192], [3.343, 1.629, 17.417], [2.375, 0.327, 17.167], [3.676, 6.814, 18.843], [3.416, 1.485, 18.952], [9.314, 8.529, 14.687], [2.152, 8.031, 17.261], [2.553, 6.567, 17.809], [2.753, 9.217, 15.724], [2.753, 5.071, 13.427], [8.911, 7.891, 18.26], [6.099, 7.424, 15.433], [2.931, 5.7, 16.64], [0.548, 4.697, 15.467], [8.551, 4.831, 14.782], [7.131, 9.581, 20.533], [5.609, 1.126, 21.086]]}, "structure_after_r2SCAN": {"cell_angstrom": [10.5, 10.5, 30.0], "elements": "O Si Si Si O O O Si O O O Si Si O Si O Si Si Si O Si O O Si O O O Si Si O O O O O Si O O Si O O Si O O O O Si O O Si O O O O Si O Si O O O Si Si O O Si O O O O O O O O O O O O O O O Hf O O O Hf O O O Hf O O Hf O Hf O O O O Hf O O O Hf O O Hf O O Hf Hf Hf O O O Hf O Hf O O O O O Hf Hf Hf Hf O O O Hf Hf O O Hf O O O Hf Hf Hf O Hf O O O O O O P O O O O O P O P O O O Po O P Po O P P O O O O O", "tags": "001111000001101110010001101001100011101001111100110101001111100011011110122121111112121212212111211222211221211221212212121221111222122211212221111111111111111111111111111", "positions_angstrom": [[3.377, 3.662, 5.816], [4.443, 4.417, 6.8], [7.14, 6.564, 8.962], [3.153, 1.504, 13.221], [7.624, 6.995, 12.094], [1.424, 6.573, 11.74], [4.053, 10.207, 8.264], [3.452, 9.07, 7.261], [10.32, 10.194, 5.629], [0.429, 7.787, 6.912], [9.6, 4.135, 7.127], [3.393, 9.118, 12.032], [4.648, 10.534, 9.718], [0.727, 4.237, 5.172], [5.758, 2.983, 12.123], [3.614, 1.17, 10.179], [0.828, 7.948, 11.163], [1.226, 7.245, 8.261], [0.24, 4.218, 8.246], [4.498, 2.289, 12.823], [5.361, 7.169, 6.744], [0.87, 9.965, 8.084], [9.397, 2.346, 5.138], [8.31, 8.174, 11.166], [0.85, 1.282, 9.858], [4.699, 8.564, 6.357], [7.196, 2.626, 15.089], [9.644, 3.925, 5.54], [10.428, 0.563, 8.759], [1.851, 9.166, 11.494], [9.056, 10.367, 9.285], [4.219, 6.012, 6.677], [7.773, 5.666, 7.771], [6.551, 6.678, 5.752], [2.194, 1.851, 10.547], [5.222, 3.353, 10.625], [10.171, 3.692, 9.656], [0.819, 9.331, 6.584], [7.022, 2.058, 12.452], [2.749, 7.837, 8.099], [1.814, 3.294, 6.018], [8.201, 7.598, 9.644], [1.988, 1.616, 12.118], [3.515, 10.318, 13.195], [6.28, 4.539, 12.654], [2.962, 6.133, 12.136], [6.019, 4.172, 6.407], [0.948, 5.666, 8.357], [7.768, 0.429, 10.14], [6.224, 0.425, 9.596], [9.992, 1.498, 7.506], [9.841, 8.263, 11.791], [1.41, 1.772, 5.608], [3.927, 4.122, 9.963], [2.364, 9.515, 6.133], [7.235, 5.285, 6.262], [3.634, 7.607, 12.581], [2.49, 3.404, 10.25], [0.575, 7.847, 9.598], [9.171, 3.168, 10.842], [7.195, 5.479, 11.61], [4.112, 3.984, 8.324], [5.928, 7.349, 8.272], [10.37, 1.303, 5.924], [6.481, 5.708, 10.169], [9.73, 2.536, 12.21], [1.483, 3.366, 7.616], [7.732, 9.702, 11.286], [4.47, 9.367, 10.844], [8.468, 4.569, 11.279], [3.707, 5.549, 10.772], [8.346, 4.826, 5.145], [6.845, 6.555, 16.349], [3.94, 5.593, 22.924], [0.438, 0.342, 22.921], [9.207, 6.942, 21.08], [7.438, 8.12, 22.733], [2.037, 1.497, 21.065], [9.359, 4.497, 16.988], [3.79, 7.898, 20.558], [5.663, 7.038, 21.084], [2.873, 3.08, 16.993], [7.698, 7.852, 18.473], [0.439, 4.119, 24.309], [2.436, 9.21, 19.943], [9.188, 2.825, 24.681], [9.561, 4.35, 20.666], [2.189, 1.456, 23.203], [9.725, 6.689, 18.49], [5.688, 8.078, 24.689], [3.94, 4.118, 24.306], [7.336, 8.588, 14.87], [5.691, 1.455, 23.203], [1.123, 9.125, 14.825], [2.188, 6.761, 21.086], [6.644, 4.153, 17.062], [3.938, 2.866, 22.72], [8.629, 1.928, 13.775], [4.921, 1.566, 16.622], [2.193, 5.265, 24.74], [3.939, 0.34, 22.918], [9.189, 6.711, 23.22], [2.188, 2.825, 24.674], [4.716, 4.077, 15.061], [0.465, 2.764, 20.658], [9.189, 10.522, 24.737], [0.44, 5.595, 22.928], [6.908, 2.104, 17.076], [0.438, 9.375, 24.316], [8.859, 0.735, 19.048], [1.486, 4.27, 20.058], [5.689, 2.824, 24.675], [0.432, 2.87, 22.722], [7.828, 5.539, 17.879], [5.69, 5.264, 24.739], [0.567, 5.974, 20.171], [0.43, 8.122, 22.734], [9.186, 8.079, 24.695], [9.144, 10.545, 14.165], [7.438, 2.868, 22.721], [10.827, 1.34, 19.077], [9.188, 1.458, 23.206], [6.488, 4.699, 15.03], [5.691, 6.707, 23.217], [7.44, 4.117, 24.308], [7.272, 5.329, 19.741], [5.063, 9.601, 20.192], [9.746, 9.272, 18.908], [7.462, 7.707, 20.635], [3.939, 9.373, 24.312], [7.441, 5.593, 22.925], [2.19, 10.52, 24.734], [7.795, 3.553, 20.694], [5.688, 10.52, 24.735], [2.186, 8.079, 24.687], [9.191, 5.266, 24.741], [2.773, 4.19, 15.164], [2.165, 0.495, 19.4], [7.439, 9.373, 24.315], [9.068, 1.778, 20.983], [2.189, 6.708, 23.217], [7.44, 0.34, 22.921], [3.937, 8.118, 22.732], [7.845, 2.692, 18.912], [1.616, 6.343, 18.446], [5.931, 6.571, 14.187], [9.448, 8.305, 16.629], [9.814, 4.333, 15.501], [8.512, 0.936, 17.141], [9.864, 2.844, 15.099], [5.02, 8.301, 15.811], [2.626, 2.135, 14.578], [6.456, 0.575, 18.633], [6.16, 10.635, 20.069], [8.206, 2.006, 10.185], [3.603, 1.817, 17.339], [2.636, 0.514, 17.119], [3.994, 7.01, 18.681], [3.75, 1.685, 18.864], [9.538, 8.677, 14.57], [2.432, 8.211, 17.13], [2.845, 6.762, 17.682], [2.957, 9.439, 15.631], [2.895, 5.111, 13.348], [9.213, 8.096, 18.122], [6.245, 7.586, 15.279], [3.168, 5.872, 16.506], [0.718, 4.893, 15.326], [8.704, 5.016, 14.653], [7.534, 9.855, 20.37], [5.996, 1.358, 20.965]]}, "run_times": ["melt and quench of 2 cells with the learned potential PET-MAD, 64 runs (171 atoms): 2,550 to 6,141 s each on 4 vCPUs (AMD EPYC, Intel Xeon).", "r²SCAN relaxation, 126 runs (171 atoms): 370 to 3,231 s each on 16 vCPUs (AMD EPYC, Intel Xeon).", "HSE06 single point, 4 runs (171 atoms): 713 to 1,000 s each on 16 vCPUs (AMD EPYC)."]}